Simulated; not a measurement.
{"formula": "Ti3AlN", "space_group": "Cmcm", "property": "surface energy and work function", "of": {"face": "(0 1 0)", "termination": "half a plane of Al, with 2 Ti at 1.36 Å beneath it as cut"}, "method": {"name": "r²SCAN on a slab", "program": "dft", "known_error": "In our r²SCAN tests, work functions were 0.2 eV too low on average and up to 0.7 (37 faces of 16 crystals), and five elements' mean surface energies within 21% of measurement; compounds' are untested."}, "notes": ["The surface stress is rough: in our test on one face of a metal, it went from 0.8 to 1.9 N/m with the mesh and the thickness.", "The cut leaves half of one plane on each side, and a face that ends in a whole plane can have very different values.", "The cut breaks 31.1 Ti–Al (2.74 Å) and 15.5 Ti–Ti (3.14 Å) bonds per nm², for the two new faces together.", "The slab is bare and stoichiometric. A learned potential (PET-OMat) chose its cut and starting positions, from which r²SCAN relaxed it. A reconstruction may have been missed, and no other thickness was tried."], "values": {"surface_energy_J_per_m2": 2.32, "work_function_eV": 4.78, "tensile_surface_stress_averaged_over_directions_N_per_m": 2.4, "outer_atoms_move_out_from_slab_middle_A": {"Al": 0.05}}, "structure": {"cell": {"a": 3.057, "b": 10.737, "c": 8.417}, "sites": [["Ti", "4c", 0, 0.036, 0.25], ["Ti", "8f", 0, 0.3749, 0.0353], ["Al", "4c", 0, 0.7482, 0.25], ["N", "4a", 0, 0, 0]], "relaxed_in": "r²SCAN", "starting_structure": "a calculated one from the Alexandria database", "slab": {"atoms": 30, "thickness_A": 16.1, "surface_cell": {"a": 3.06, "b": 8.42, "gamma": 90.0}}}, "ground_state": {"method": "r²SCAN", "program": "dft", "energy_above_hull_meV_per_atom": 0, "magnetic_order": "none"}, "notes_on_the_results": {"notes": ["Another cut of this face gives 2.27 J/m²."]}, "run_times": {"this_property": ["The learned potential PET-OMat, first guess at the structure, which DFT may not use (10 atoms): 10 s on 4 vCPUs (AMD EPYC).", "The learned potential PET-OMat, screening and relaxations of candidate slabs, 3 runs (at most 112 atoms): from 28 s (1 face) to 2.3 min (14 faces) on 16 vCPUs, summing to 3.4 min.", "r²SCAN relaxation in a fixed cell, 4 runs (cell with vacuum): from 28 s (30 atoms, 60 k-points, 5 steps) to 87 s (50 atoms, 30 k-points, 5 steps) on 16 vCPUs, summing to 3.3 min.", "r²SCAN single point, 7 runs: from 23 s (10 atoms, 1,568 k-points) to 52 s (50 atoms, 56 k-points, cell with vacuum) on 16 vCPUs, summing to 4.1 min.", "Together these used 2.9 vCPU-hours.", "These runs were for 4 cuts of its faces together."]}}